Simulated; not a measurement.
{"formula": "Ba2Bi", "space_group": "P4/nmm", "property": "refractive index and optical absorption", "method": {"name": "r²SCAN+rVV10 by independent particles, moved to HSE06's gap, without excitons, local fields, phonons or spin–orbit coupling", "program": "dft", "known_error": "We have no test on magnets, and in our tests on 54 other crystals with direct gaps over 1.2 eV, it missed the refractive index measured below the gap by 3% on average."}, "notes": ["In a magnet one shift for all transitions is crude, and those within an ion's own shell, which colour many such crystals, are missing. If p, d or f levels of Bi form a band edge, spin–orbit coupling mixes them, which can brighten a weak or forbidden transition, though not one that parity forbids, and can shrink the spread between polarisations.", "Spin–orbit coupling, which is left out, narrows the band gap by an estimated 0.07 eV, and may move the onsets by as much.", "The onsets share the error of HSE06's gap. We have no test on such magnets, and in our tests on 44 magnetic insulators of 3d metals HSE06 missed the measured gap by 0.7 eV on average.", "The remaining notes are on the crystal's structure and ground state.", "Without spin–orbit coupling, the gap in r²SCAN+rVV10 of a compound of Pb, Bi or Po can be far wider than the real one, as it is in PbTe and Bi₂Te₃.", "r²SCAN+rVV10 can choose the wrong magnetic order, or give one to a crystal that really has none."], "caution": "Some of these results are doubtful; see the notes after them.", "values": {"refractive_index_at_long_wavelengths": 3.61, "electronic_permittivity": 13.0, "refractive_index_at_589_nm": 3.48, "refractive_index_at_589_nm_by_polarisation": {"across c": 3.26, "along c": 3.9}, "birefringence_at_long_wavelengths": 0.056, "birefringence_at_589_nm": 0.646, "abbe_number": null, "onset_of_direct_absorption_at_1_per_μm_eV": 0.67, "onset_above_band_gap_eV": 0.29, "onset_of_direct_absorption_at_10_per_μm_eV": 1.04, "direct_absorption_at_589_nm_per_μm": 14, "efficiency_of_an_ideal_solar_cell_0.5_μm_thick_by_direct_absorption_percent": 7.8}, "structure": {"origin_choice": 2, "cell": {"a": 5.223, "c": 9.717}, "sites": [["Ba", "2a", 0.75, 0.25, 0], ["Ba", "2c", 0.25, 0.25, 0.3588], ["Bi", "2c", 0.25, 0.25, 0.7295]], "relaxed_in": "r²SCAN+rVV10", "starting_structure": "a calculated one from the Alexandria database"}, "ground_state": {"method": "r²SCAN+rVV10", "program": "dft", "energy_above_hull_meV_per_atom": 25, "magnetic_order": "antiferromagnetic"}, "notes_on_the_results": {"notes": ["Every transition is moved up by 0.14 eV, which makes the least direct gap 0.65 eV, as in HSE06. The band gap in HSE06 is 0.38 eV, and without phonons nothing is absorbed between the two.", "The transition across r²SCAN+rVV10's least direct gap is weak: its Kane energy 2|p|²/m is 0.09 eV, as a mean over polarisations (0.14 across c and 0.00 along c). The first transition at that point whose mean Kane energy is 1 eV or more lies 1.15 eV higher.", "Some polarisation reaches 1 per μm at 0.66 eV, and at 0.82 eV all of them do, a spread of 0.17 eV. By axis, it is first reached at 0.66 eV across c and 0.82 eV along c.", "Up to 8 eV, the mean ε₂, smoothed by 0.1 eV, has peaks of 9.8 at 1.5 eV and 15 at 2.9 eV.", "Light of 589 nm lies above the direct gap, so the index there is the real part of a complex one, which we haven't tested and which can change fast with the wavelength. The mean index rises by 1.0587 from 656 to 486 nm, for an Abbe number of 2.4, which doesn't count, since the crystal absorbs at or near those wavelengths.", "Sunlight (AM1.5G) offers 67.1 mA/cm² above the band gap of 0.38 eV, of which a film 500 nm thick on a mirror, with no reflection at its front, absorbs 60.8 by direct transitions. With only the radiative loss of a perfect absorber with that gap, a film's efficiency would be 7.8%."]}, "run_times": {"this_property": ["HSE06 single point with band energies, 3 runs (12 atoms, 16 k-points, spin-polarised): from 33 s (bands at 6 k-points) to 48 s (bands at 7 k-points) on 16 vCPUs (AMD EPYC), summing to 2.0 min.", "r²SCAN+rVV10 single point with independent-particle optics (12 atoms, 196 k-points, 98-point k-mesh for the optics, 198 bands, k·p interpolation between the k-points, spin-polarised): 80 s on 16 vCPUs (AMD EPYC).", "r²SCAN+rVV10 single point with independent-particle optics (12 atoms, 196 k-points, 1 k-point for the optics, 63 empty bands, spin-polarised): 43 s on 16 vCPUs (AMD EPYC).", "Together these used 65 vCPU-minutes."]}}